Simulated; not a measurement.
{"formula": "Zn2VO(PO4)2", "space_group": "I4cm", "property": "infrared spectrum", "method": {"name": "r²SCAN+U (U = 1 eV on V), from the harmonic vibrations at Γ and the Born charges, with those charges from Berry phases, and with the electronic permittivity in HSE06", "program": "dft", "known_error": "In our tests of r²SCAN on 200 measured infrared and Raman lines of 41 crystals, half of the frequencies were within 1.6% and nine in ten within 7%, soft ones worst, but no intensity was compared with a measurement; none of those tests was on a magnet."}, "notes": ["In our tests HSE06's electronic permittivity was 5% below the measured one in MnO, and 7 to 25% below PBEsol+U's in four oxides.", "By symmetry, the optical modes are 7B1 + 11B2, seen in Raman spectra alone; 12A1 + 21E, seen in both Raman and infrared spectra; and 9A2, seen in neither.", "Only a few kinds of bond are examined in naming a mode's motion, so it may also stretch others.", "The lines are at their harmonic, transverse frequencies. Stability away from Γ wasn't calculated. Intensities are areas, averaged over directions and for a mole of the formula as it's written. A relative one has the largest as 100, and is null where symmetry forbids the line. Brackets give the direction of the field that is absorbed. Only the main shares of the kinetic energy are given.", "The remaining notes are on the crystal's structure and ground state.", "r²SCAN+U can choose the wrong magnetic order, or give one to a crystal that really has none.", "A U can give moments to a compound with one d electron that really has none, as it does the metal SrVO₃, and VO₂, whose ions really pair."], "structure": {"cell": {"a": 8.91, "c": 9.07}, "sites": [["Zn", "8c", 0.1182, 0.6182, 0], ["V", "4a", 0, 0, 0.164], ["P", "8c", 0.1937, 0.6937, 0.6448], ["O", "4a", 0, 0, 0.3382], ["O", "8c", 0.105, 0.605, 0.5275], ["O", "8c", 0.1493, 0.6493, 0.797], ["O", "16d", 0.1354, 0.173, 0.6121]], "relaxed_in": "r²SCAN+U (U = 1 eV on V)", "starting_structure": "a measured one from the Crystallography Open Database"}, "values": {"infrared_active_lines": 33, "strongest_line_cm-1": 935, "its_intensity_km_per_mol": 3220, "total_intensity_km_per_mol": 9518, "highest_polar_longitudinal_frequency_cm-1": 1292, "lines": [{"frequency_cm-1": 47, "symmetry": "A2", "relative_intensity": null, "raman_active": false, "kinetic_energy": "O 51%, V 48%"}, {"frequency_cm-1": 55, "symmetry": "E (⊥ c)", "relative_intensity": 1, "raman_active": true, "kinetic_energy": "O 79%, Zn 18%"}, {"frequency_cm-1": 92, "symmetry": "E (⊥ c)", "relative_intensity": 0, "raman_active": true, "kinetic_energy": "Zn 53%, O 32%"}, {"frequency_cm-1": 101, "symmetry": "A2", "relative_intensity": null, "raman_active": false, "kinetic_energy": "Zn 84%"}, {"frequency_cm-1": 107, "symmetry": "B1", "relative_intensity": null, "raman_active": true, "kinetic_energy": "Zn 89%"}, {"frequency_cm-1": 124, "symmetry": "B2", "relative_intensity": null, "raman_active": true, "kinetic_energy": "O 87%"}, {"frequency_cm-1": 125, "symmetry": "B1", "relative_intensity": null, "raman_active": true, "kinetic_energy": "O 90%"}, {"frequency_cm-1": 125, "symmetry": "B2", "relative_intensity": null, "raman_active": true, "kinetic_energy": "Zn 58%, O 27%"}, {"frequency_cm-1": 131, "symmetry": "E (⊥ c)", "relative_intensity": 2, "raman_active": true, "kinetic_energy": "O 55%, Zn 24%"}, {"frequency_cm-1": 132, "symmetry": "A1 (∥ c)", "relative_intensity": 0, "raman_active": true, "kinetic_energy": "O 69%, V 16%"}, {"frequency_cm-1": 133, "symmetry": "A2", "relative_intensity": null, "raman_active": false, "kinetic_energy": "O 72%"}, {"frequency_cm-1": 156, "symmetry": "E (⊥ c)", "relative_intensity": 0, "raman_active": true, "kinetic_energy": "O 86%"}, {"frequency_cm-1": 158, "symmetry": "A1 (∥ c)", "relative_intensity": 0, "raman_active": true, "kinetic_energy": "Zn 47%, O 29%"}, {"frequency_cm-1": 182, "symmetry": "E (⊥ c)", "relative_intensity": 0, "raman_active": true, "kinetic_energy": "O 53%, Zn 44%"}, {"frequency_cm-1": 196, "symmetry": "E (⊥ c)", "relative_intensity": 0, "raman_active": true, "kinetic_energy": "Zn 47%, O 37%"}, {"frequency_cm-1": 210, "symmetry": "A1 (∥ c)", "relative_intensity": 0, "raman_active": true, "kinetic_energy": "O 42%, Zn 34%, V 24%"}, {"frequency_cm-1": 237, "symmetry": "B2", "relative_intensity": null, "raman_active": true, "kinetic_energy": "Zn 53%, O 31%, P 16%"}, {"frequency_cm-1": 250, "symmetry": "E (⊥ c)", "relative_intensity": 3, "raman_active": true, "kinetic_energy": "O 69%, Zn 18%"}, {"frequency_cm-1": 256, "symmetry": "B2", "relative_intensity": null, "raman_active": true, "kinetic_energy": "Zn 56%, O 39%"}, {"frequency_cm-1": 257, "symmetry": "E (⊥ c)", "relative_intensity": 6, "raman_active": true, "kinetic_energy": "O 77%"}, {"frequency_cm-1": 258, "symmetry": "B1", "relative_intensity": null, "raman_active": true, "kinetic_energy": "O 93%"}, {"frequency_cm-1": 278, "symmetry": "E (⊥ c)", "relative_intensity": 4, "raman_active": true, "kinetic_energy": "O 59%, Zn 28%"}, {"frequency_cm-1": 284, "symmetry": "A1 (∥ c)", "relative_intensity": 6, "raman_active": true, "kinetic_energy": "O 47%, Zn 37%"}, {"frequency_cm-1": 285, "symmetry": "A2", "relative_intensity": null, "raman_active": false, "kinetic_energy": "O 90%"}, {"frequency_cm-1": 290, "symmetry": "E (⊥ c)", "relative_intensity": 1, "raman_active": true, "kinetic_energy": "O 69%"}, {"frequency_cm-1": 307, "symmetry": "A1 (∥ c)", "relative_intensity": 3, "raman_active": true, "kinetic_energy": "O 53%, Zn 35%"}, {"frequency_cm-1": 329, "symmetry": "B2", "relative_intensity": null, "raman_active": true, "kinetic_energy": "O 64%, Zn 20%, P 16%"}, {"frequency_cm-1": 331, "symmetry": "B1", "relative_intensity": null, "raman_active": true, "kinetic_energy": "O 66%, P 32%"}, {"frequency_cm-1": 344, "symmetry": "E (⊥ c)", "relative_intensity": 3, "raman_active": true, "kinetic_energy": "V 56%, O 39%"}, {"frequency_cm-1": 351, "symmetry": "A2", "relative_intensity": null, "raman_active": false, "kinetic_energy": "O 64%, P 27%"}, {"frequency_cm-1": 414, "symmetry": "E (⊥ c)", "relative_intensity": 38, "raman_active": true, "kinetic_energy": "V 54%, O 39%"}, {"frequency_cm-1": 416, "symmetry": "B1", "relative_intensity": null, "raman_active": true, "kinetic_energy": "O 100%"}, {"frequency_cm-1": 437, "symmetry": "E (⊥ c)", "relative_intensity": 0, "raman_active": true, "kinetic_energy": "O 89%"}, {"frequency_cm-1": 450, "symmetry": "E (⊥ c)", "relative_intensity": 0, "raman_active": true, "kinetic_energy": "O 83%"}, {"frequency_cm-1": 456, "symmetry": "B2", "relative_intensity": null, "raman_active": true, "kinetic_energy": "O 87%"}, {"frequency_cm-1": 463, "symmetry": "A1 (∥ c)", "relative_intensity": 1, "raman_active": true, "kinetic_energy": "O 89%"}, {"frequency_cm-1": 486, "symmetry": "A2", "relative_intensity": null, "raman_active": false, "kinetic_energy": "O 96%"}, {"frequency_cm-1": 556, "symmetry": "A2", "relative_intensity": null, "raman_active": false, "kinetic_energy": "O 83%, P 17%"}, {"frequency_cm-1": 557, "symmetry": "E (⊥ c)", "relative_intensity": 4, "raman_active": true, "kinetic_energy": "O 69%, P 28%"}, {"frequency_cm-1": 557, "symmetry": "B2", "relative_intensity": null, "raman_active": true, "kinetic_energy": "O 66%, P 32%"}, {"frequency_cm-1": 557, "symmetry": "A1 (∥ c)", "relative_intensity": 2, "raman_active": true, "kinetic_energy": "O 64%, P 33%"}, {"frequency_cm-1": 578, "symmetry": "B1", "relative_intensity": null, "raman_active": true, "kinetic_energy": "O 78%, P 21%"}, {"frequency_cm-1": 586, "symmetry": "E (⊥ c)", "relative_intensity": 12, "raman_active": true, "kinetic_energy": "O 74%, P 22%"}, {"frequency_cm-1": 655, "symmetry": "A1 (∥ c)", "relative_intensity": 3, "raman_active": true, "kinetic_energy": "O 69%, P 30%"}, {"frequency_cm-1": 667, "symmetry": "B2", "relative_intensity": null, "raman_active": true, "kinetic_energy": "O 76%, P 23%"}, {"frequency_cm-1": 672, "symmetry": "E (⊥ c)", "relative_intensity": 6, "raman_active": true, "kinetic_energy": "O 76%, P 18%"}, {"frequency_cm-1": 931, "symmetry": "B1", "relative_intensity": null, "raman_active": true, "kinetic_energy": "O 63%, P 37%", "motion": "stretches P–O"}, {"frequency_cm-1": 935, "symmetry": "E (⊥ c)", "relative_intensity": 100, "raman_active": true, "kinetic_energy": "O 63%, P 37%", "motion": "stretches P–O"}, {"frequency_cm-1": 967, "symmetry": "E (⊥ c)", "relative_intensity": 0, "raman_active": true, "kinetic_energy": "O 86%", "motion": "stretches P–O"}, {"frequency_cm-1": 972, "symmetry": "B2", "relative_intensity": null, "raman_active": true, "kinetic_energy": "O 90%", "motion": "stretches P–O"}, {"frequency_cm-1": 976, "symmetry": "A1 (∥ c)", "relative_intensity": 0, "raman_active": true, "kinetic_energy": "O 92%", "motion": "stretches P–O"}, {"frequency_cm-1": 983, "symmetry": "A2", "relative_intensity": null, "raman_active": false, "kinetic_energy": "O 61%, P 30%", "motion": "stretches P–O"}, {"frequency_cm-1": 995, "symmetry": "E (⊥ c)", "relative_intensity": 25, "raman_active": true, "kinetic_energy": "O 62%, P 38%", "motion": "stretches P–O"}, {"frequency_cm-1": 1020, "symmetry": "A1 (∥ c)", "relative_intensity": 16, "raman_active": true, "kinetic_energy": "O 78%, V 21%", "motion": "stretches V–O"}, {"frequency_cm-1": 1052, "symmetry": "A1 (∥ c)", "relative_intensity": 6, "raman_active": true, "kinetic_energy": "O 65%, P 33%", "motion": "stretches P–O"}, {"frequency_cm-1": 1061, "symmetry": "B2", "relative_intensity": null, "raman_active": true, "kinetic_energy": "O 66%, P 34%", "motion": "stretches P–O"}, {"frequency_cm-1": 1080, "symmetry": "A2", "relative_intensity": null, "raman_active": false, "kinetic_energy": "O 73%, V 18%", "motion": "stretches V–O"}, {"frequency_cm-1": 1219, "symmetry": "A1 (∥ c)", "relative_intensity": 45, "raman_active": true, "kinetic_energy": "O 68%, P 32%", "motion": "stretches P–O"}, {"frequency_cm-1": 1239, "symmetry": "E (⊥ c)", "relative_intensity": 5, "raman_active": true, "kinetic_energy": "O 67%, P 33%", "motion": "stretches P–O"}, {"frequency_cm-1": 1244, "symmetry": "B2", "relative_intensity": null, "raman_active": true, "kinetic_energy": "O 67%, P 33%", "motion": "stretches P–O"}]}, "ground_state": {"method": "r²SCAN+U", "program": "dft", "energy_above_hull_meV_per_atom": 5, "magnetic_order": "antiferromagnetic"}, "notes_on_the_results": {"notes": ["The Born charges, as means over directions and each element's atoms, are 2.30 for Zn, 3.40 for V, 3.62 for P and −1.69 for O. A line's dipole needn't follow from the mean Born charges, since their principal values run from −3.08 to −0.64 for O."]}, "run_times": {"this_property": ["r²SCAN+U finite-difference Γ-point phonons with their ground state (28 atoms, 3×3×3 k-mesh, spin-polarised): 19 min on 16 vCPUs (AMD EPYC).", "r²SCAN+U single point with Berry-phase polarisation, 5 runs (28 atoms, 3×3×3 k-mesh, spin-polarised): 2.3 to 2.4 min each on 4 vCPUs (AMD EPYC), summing to 12 min.", "r²SCAN+U single point with Berry-phase polarisation, 24 runs (28 atoms, 3×3×3 k-mesh, spin-polarised): 73 s to 1.8 min each on 16 vCPUs (AMD EPYC), summing to 35 min.", "HSE06 single point (28 atoms, 2×2×2 k-mesh, spin-polarised): 2.0 min on 16 vCPUs (AMD EPYC).", "HSE06 DFPT permittivity and Born charges with their ground state (28 atoms, 2×2×2 k-mesh, spin-polarised): 7.9 min on 32 vCPUs (AMD EPYC).", "Together these used 20 vCPU-hours."]}}